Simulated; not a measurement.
{"formula": "BaFeSn2F8", "space_group": "P-1", "property": "orbital make-up of the electronic states", "method": {"name": "r²SCAN+U (U = 2.5 eV on Fe), with Löwdin's projections of the states", "program": "our DFT code", "known_error": "In our tests on eleven compounds of Cr to Ni, VASP's U, which acts on other orbitals than our DFT code's, gave the d states 1 to 9 points more of the valence edge, in one made the lowest empty state another band's, and moved the d states' centre up by up to 0.4 eV and the anion's p down by up to 0.6 in the five where those were compared, while another choice of orbitals often changes a share by 10 to 60% of itself."}, "notes": ["Our DFT code projects the states on free atoms' orbitals, made orthogonal by Löwdin's method, and our own script averages over energy, so counts and shares are approximate.", "A shell's centre is the mean energy of the middle 80% of its filled states, over all its element's atoms, and its marks are the means around their 10% and 90% points. Its count includes its share of the bonds, so a formally empty shell has one too.", "What a shell has below the lowest energy that is counted, as in the 2s bands of N, O and F, is left out, so its count can be short.", "Energies are from the valence-band top, and states are counted down to −12 eV, or −17 for Ba 5p and Sn 5s. A shell may have gaps between its marks, so its centre is a mean and needn't be a level. Weight in a distant band can pull a mark far out, and the centre too.", "The U lowers the filled states of the shell that it acts on and raises the empty ones, so these figures depend on its size.", "The shares of the highest filled and the lowest empty state are means over any states that are degenerate with them. Those within 0.3 eV can differ, since a flatter band nearby can outweigh that state.", "The rest of the states lies in shells that aren't named, such as most elements' outer s, or in no orbital, as between the atoms. Most metals' empty p shells aren't projected on, so their neighbours' counts and shares take in part of that weight.", "The empty d shell of Ba is projected on for the shares, and not for the counts.", "The d shell of Ba is wide enough to take in part of the neighbours' states, so its weight in the filled states can be too high.", "These states are calculated without spin–orbit coupling, which would split Ba 5p and Sn 5p.", "The remaining notes are on the crystal's structure and ground state.", "In our tests on five chlorides and bromides, the gap in r²SCAN with a U was up to 1.5 eV too narrow. We have tested no fluoride, whose gap may be several eV too narrow.", "r²SCAN+U can choose the wrong magnetic order, or give one to a crystal that really has none."], "caution": "The crystal's structure or ground state is in some doubt; see the notes after the results.", "structure": {"cell": {"a": 4.797, "b": 5.232, "c": 7.884, "alpha": 90.58, "beta": 98.59, "gamma": 89.96}, "sites": [["Ba", "1a", 0, 0, 0], ["Fe", "1b", 0, 0, 0.5], ["Sn", "2i", 0.4357, 0.5241, 0.2642], ["F", "2i", 0.1882, 0.2357, 0.7153], ["F", "2i", 0.186, 0.1522, 0.3196], ["F", "2i", 0.3034, 0.6743, 0.5466], ["F", "2i", 0.435, 0.7513, 0.9097]], "relaxed_in": "r²SCAN+U (U = 2.5 eV on Fe)", "starting_structure": "a calculated one from the Alexandria database"}, "values": {"filled_shells": {"Ba 5p": {"electrons_per_atom": 5.9, "centre_eV": -12.11, "lower_mark_eV": -12.3, "upper_mark_eV": -11.2}, "Fe 3d": {"electrons_per_atom": 6.1, "centre_eV": -3.19, "lower_mark_eV": -6.1, "upper_mark_eV": -0.2}, "Sn 5s": {"electrons_per_atom": 1.7, "centre_eV": -3.97, "lower_mark_eV": -8.0, "upper_mark_eV": -0.9}, "Sn 5p": {"electrons_per_atom": 0.9, "centre_eV": -4.27, "lower_mark_eV": -6.3, "upper_mark_eV": -1.0}, "F 2p": {"electrons_per_atom": 5.7, "centre_eV": -4.78, "lower_mark_eV": -6.5, "upper_mark_eV": -3.4}}, "shares_within_0.3_eV_of_the_valence_band_top_percent": {"Fe 3d": 93, "F 2p": 5, "Sn 5s": 1, "the rest": 1}, "shares_within_0.3_eV_of_the_conduction_band_bottom_percent": {"Ba 5d": 41, "Sn 5p": 27, "F 2p": 9, "Sn 5s": 6, "Fe 3d": 4, "the rest": 13}, "shares_of_the_highest_filled_state_percent": {"Fe 3d": 90, "F 2p": 7, "Sn 5s": 2, "Sn 5p": 1, "the rest": 1}, "shares_of_the_lowest_empty_state_percent": {"Ba 5d": 38, "Sn 5p": 30, "Fe 3d": 8, "F 2p": 8, "Sn 5s": 4, "the rest": 13}, "other_spins_edge_below_the_valence_band_top_eV": 0.61, "other_spins_edge_above_the_conduction_band_bottom_eV": 0.05, "top_and_bottom_have_opposite_spins": false}, "ground_state": {"method": "r²SCAN+U", "program": "our DFT code", "energy_above_hull_meV_per_atom": 79, "magnetic_order": "ferromagnetic", "kind_of_order_is_decided_in_this_method": false}, "notes_on_the_results": {"notes": ["The highest energy at which Ba 5p holds most of the states is −11.91 eV, and the next band begins 3.70 eV above that.", "The remaining notes are on the crystal's structure and ground state.", "The magnetic order is undecided, since the lowest states are too close to rank with confidence.", "The gap depends on the order: in r²SCAN+U and on the same k-points, another state, with opposed spins and no net moment, has a gap that is 0.07 eV wider.", "The electrons with a U may settle in several states, and this is the lowest that a search found in this cell."]}, "run_times": {"this_property": ["Our DFT code, r²SCAN+U single point with density of states, 2 runs (12 atoms, 120 k-points, 924-point k-mesh for the density of states, spin-polarised): 79 to 98 s each on 16 vCPUs (AMD EPYC).", "Of these, the runs added for the analysis of the shells (methods run: r²SCAN+U) used 26 vCPU-minutes.", "Of these, the runs added for the analysis of the band edges (methods run: r²SCAN+U) used 21 vCPU-minutes.", "A calculation may also rest on runs that weren't added for it."]}}